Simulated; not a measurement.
{"formula": "NaErS2", "space_group": "R-3m", "property": "point defect", "of": {"defect": "Fe on Er's site"}, "method": {"name": "r²SCAN supercell at one k-point, searched from several starting structures in PBEsol, corrected for its size, and set against HSE06's band edges", "program": "VASP 6.6.1, with our DFT code for the band edges and the permittivity, and pydefect 0.10.1 for the correction", "known_error": "Twenty-nine levels of Ti to Cu, nearly all in tetrahedral semiconductors, were 0.2 eV from measured ones on average, but both in gaps of over 3.5 eV were 0.8 too high; formation energies were 0.5 eV off for Schottky and Frenkel pairs, nearly all in halides, and a like calculation of neutral oxygen vacancies was 0.8 eV off."}, "notes": ["Charges from +3 to −3 were calculated, in a supercell of 48 atoms whose images lie 10.5 Å apart. There, at one mean-value k-point, away from Γ, VASP relaxed 40 defect structures with PBEsol, and then, with r²SCAN, the best at each charge that the defect held. A relaxation stops, often at its first step in the second functional, once it is predicted to gain under 4 meV more in the first or 8 meV in the second, and that gain is counted. One that runs out of steps may have up to 50 meV left. The size correction (after Kumagai and Oba) uses a static permittivity of 8.4 to 14.3 by axis.", "Aligned by the mean electrostatic potential, HSE06's valence-band top lies 0.37 eV below r²SCAN's, and its conduction-band bottom 0.16 eV above r²SCAN's, whose gap is 2.72 eV with the supercell's settings. The 4f electrons of Er are held in the core, so any band edge, level or trapping that they would bring is left out. Unless it is said below, a deep level stays put while those edges move, so its depth changes by that edge's shift.", "The remaining notes are on the crystal's structure and ground state.", "Er is calculated as trivalent, with its 4f electrons held in the core, so their moment and levels are left out. Its PAW file is pslibrary's, regenerated with an added f projector that was set by agreement with VASP.", "The gap in r²SCAN is usually too narrow, but the 4f levels that are left out, above all Pr's and Tb's, can really lie inside a wide gap, and make the real one narrower still."], "caution": "Some of these results are doubtful; see the notes after them.", "values": {"host_band_gap_eV": 3.25, "stable_charges": [2, 1, 0, -1], "transition_levels": [{"charges": "+2/+1", "above_valence_band_eV": 0.13, "below_conduction_band_eV": 3.13}, {"charges": "+1/0", "above_valence_band_eV": 0.39, "below_conduction_band_eV": 2.87}, {"charges": "0/-1", "above_valence_band_eV": 1.76, "below_conduction_band_eV": 1.49}], "formation_energy_with_fermi_level_at_valence_band_top_eV": {"+2": 0.39, "+1": 0.51, "0": 0.9, "-1": 2.66, "-2": 5.93, "-3": 10.06}, "formation_energy_with_fermi_level_in_mid_gap_eV": 0.9, "growth_for_these_energies": {"favours_the_defect": "most", "chemical_potentials_from_elements_at_0_K_eV": {"Fe": -0.7, "Er": -5.66}, "in_equilibrium_with": ["solid NaFeS₂ from our own calculations"]}, "unpaired_electrons_outside_4f_shells": {"+2": 3, "+1": 4, "0": 5, "-1": 4}, "capture_of_a_carrier": {"charge_before": -1, "captures": "hole", "zero_phonon_line_eV": 1.76, "relaxation_energy_eV": 0.45, "mean_phonon_energy_meV": 29, "huang_rhys_factor": 15.8, "classical_barrier_to_nonradiative_capture_eV": 0.94, "emission_peak_if_radiative_eV": 1.31, "emission_width_at_300_K_eV": 0.38}}, "structure": {"cell": {"a": 3.931, "c": 19.821}, "sites": [["Na", "3a", 0, 0, 0], ["Er", "3b", 0, 0, 0.5], ["S", "6c", 0, 0, 0.2421]], "relaxed_in": "r²SCAN", "starting_structure": "a measured one from the Crystallography Open Database"}, "ground_state": {"method": "r²SCAN", "program": "our DFT code", "energy_above_hull_meV_per_atom": 0, "magnetic_order_without_4f_moments": "none"}, "notes_on_the_results": {"notes": ["At a charge of −1, with four unpaired electrons and 94% of the atoms' spin on one Fe, it has 6 S at 2.61 to 2.67 Å, where Er had 6 S at 2.72 Å. At a charge of 0, with five unpaired electrons and 86% of the atoms' spin on one Fe, it has 6 S at 2.56 Å, where Er had 6 S at 2.72 Å. At a charge of +1, with four unpaired electrons and 91% of the atoms' spin on one Fe, it has 6 S at 2.38 to 2.70 Å, where Er had 6 S at 2.72 Å. At a charge of +2, with three unpaired electrons and 92% of the atoms' spin on one Fe, it has 6 S at 2.40 Å, where Er had 6 S at 2.72 Å.", "At a charge of −1 the defect can capture a hole from the valence-band top, which frees 1.76 eV. The atoms then move, by 1.6 amu^½ Å in mass-weighted distance, and give 0.45 eV to phonons, so the emission peaks at 1.31 eV. Of that relaxation, 0.23 eV is the correction for the cell's size, mostly for the ions' polarisation beyond it. The motion and its forces are only those within the cell. By the forces that set off that motion, the phonons' mean energy is 29 meV, and so the Huang–Rhys factor is 16. That makes the band 0.27 eV wide at half its height in the cold, and 0.38 eV at 300 K. The two states' parabolas cross 0.94 eV up, which is the classical barrier to capture without light. Any error in HSE06's gap passes into these energies. Stiff modes rule the phonons' mean energy, so the Huang–Rhys factor is a lower bound. This isn't the light of a transition within Fe's own d or f shells, which wasn't calculated. In our tests in GaN, this method's emission peaks were 0.15 to 0.9 eV too low.", "Where Fe has a partly filled d or f shell, its levels are less sure, since r²SCAN misplaces such a shell. That near the valence-band top, and at so high a charge, (+2/+1) may not lie in the gap at all, given the error of the correction for the cell's size.", "With the Fermi level at the valence-band top, the formation energy is 2.09 eV at a charge of +3. By these runs that charge is never stable, and in a larger cell the defect may not keep it.", "With the Fermi level less than 0.59 eV below the conduction-band bottom its energy is below zero, so it would form until it had pushed the Fermi level back.", "The size correction reaches 1.5 eV, so the energy at a charge of −3 is less sure. The level (+2/+1) lies inside r²SCAN's own valence band, and would leave the gap if it moved with that edge to HSE06's. Only the nearest neighbours are listed, so longer bonds may be left out. HSE06 often makes so wide a gap too narrow, by a few tenths of an eV or, in the widest, by over 2 eV, so levels may lie further from one edge or both than is given, and one just inside the true gap may be missed. The edges' error also passes into the formation energies of charged states, and of those with a shallow or localised carrier.", "The remaining notes are on the crystal's structure and ground state.", "Learned potentials relaxed some other structures of this formula and put them higher, and DFT didn't calculate them, so one may still be lower."]}, "run_times": {"this_property": ["Our DFT code, r²SCAN single point (4 atoms, 108 k-points): 6 s on 4 vCPUs (Intel Xeon).", "Our DFT code, HSE06 single point with band energies (4 atoms, 108 k-points, bands at 1 k-point): 15 s on 16 vCPUs (Intel Xeon).", "Our DFT code, r²SCAN single point with band energies (4 atoms, 256 k-points, bands at 4 k-points): 7 s on 4 vCPUs (Intel Xeon).", "Our DFT code, r²SCAN DFPT Γ-point phonons, permittivity and Born charges with their ground state (4 atoms, 108 k-points, 256-point k-mesh for the field's response in a reduced basis, 400-point k-mesh for the sum of the electric susceptibility): 86 s on 4 vCPUs (AMD EPYC).", "pydefect, finite-size charge corrections, 44 runs: 2 to 4 s each on 4 vCPUs (AMD EPYC), summing to 99 s.", "Its runs, timed or not, include those on the perfect crystal, and any on an element, but not those behind its hull of competing phases."]}}